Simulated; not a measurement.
{"material": "SrCu2Ga", "structure_type": "space group R-3m", "space_group": "R-3m (166)", "method": "Plane-wave PAW DFT, on a perfect, fully ordered crystal. r²SCAN, PBEsol and RPBE each relaxed it at 0 K within its space group, and searched its primitive cell for a lower electronic or magnetic state. Each keeps its own lattice. The main method is r²SCAN, whose lattice and moments any further method takes, with no such search. Spin–orbit coupling is left out unless it's named. Each film or square line is a flawless single crystal at 295 K, with the bulk's bands, and with walls that are assumed to scatter every electron diffusely. Grain boundaries, liners, surface states and confinement are left out, so the narrowest widths only show that model's limit. It's solved in the relaxation-time approximation, in which each state takes the transport time of the nearest patch of the Fermi surface in the bulk's full Boltzmann solution for scattering by phonons. A mean is over 192 evenly spread orientations, as for long grains in series.", "lab_check": "This model passed its lab check on elemental metals' films. With diffuse faces the main method differed from 16 measured rises in resistivity of thin single-crystal films, of 6 elemental metals and nearly all from one laboratory, by 39% on average (12 too low), where our limit for passing is 50%, and gave about half of the one magnet's. It differed from 12 less certain values by a factor of 1.5 on average. An earlier study of this model missed a stricter limit on more films. Lines are unchecked. No compound has a firm check.", "conventional_cell_by_method": {"r²SCAN": {"a_A": 4.2373, "c_A": 15.9961}, "PBEsol": {"a_A": 4.2143, "c_A": 15.8066}, "RPBE": {"a_A": 4.3442, "c_A": 16.3165}}, "primitive_cell_in_r²SCAN": {"vectors_A": [[2.1187, 1.2232, 5.332], [-2.1187, 1.2232, 5.332], [0.0, -2.4464, 5.332]], "fractional_sites": [["Sr", 0.0, 0.0, 0.0], ["Cu", 0.1881, 0.1881, 0.1881], ["Cu", 0.8119, 0.8119, 0.8119], ["Ga", 0.5, 0.5, 0.5]]}, "largest_difference_from_a_fuller_solution_on_the_Cartesian_axes_at_5_to_20_nm_percent": {"r²SCAN": 12.0, "PBEsol": 11.0, "RPBE": 14.0, "r²SCAN with spin–orbit coupling": 12.0}, "widths_nm": [2, 3, 4, 5, 7, 10, 15, 20, 30, 50], "mean_resistivity_uohm_cm": {"r²SCAN": {"bulk": 33.8, "film": [98.5, 79.1, 68.7, 62.2, 54.4, 48.2, 43.3, 40.8, 38.3, 36.4], "line": [172.0, 127.0, 105.0, 90.7, 74.5, 62.1, 52.4, 47.5, 42.6, 38.9]}, "PBEsol": {"bulk": 24.7, "film": [70.6, 56.7, 49.3, 44.7, 39.1, 34.8, 31.3, 29.6, 27.8, 26.5], "line": [124.0, 91.4, 74.9, 64.9, 53.4, 44.6, 37.7, 34.3, 30.9, 28.3]}, "RPBE": {"bulk": 29.3, "film": [76.4, 62.0, 54.4, 49.6, 43.9, 39.4, 35.9, 34.1, 32.4, 31.1], "line": [130.0, 96.7, 80.0, 69.8, 58.1, 49.2, 42.3, 38.8, 35.4, 32.9]}, "r²SCAN with spin–orbit coupling": {"bulk": 33.8, "film": [98.3, 79.0, 68.7, 62.2, 54.4, 48.2, 43.3, 40.8, 38.3, 36.4], "line": [172.0, 127.0, 104.0, 90.6, 74.4, 62.1, 52.3, 47.4, 42.6, 38.9]}}, "least_and_most_of_the_orientations_tried_in_r²SCAN_uohm_cm": {"film": {"5 nm": [12.2, 161.0], "10 nm": [11.1, 120.0], "20 nm": [10.6, 99.5]}, "line": {"5 nm": [19.2, 230.0], "10 nm": [15.0, 159.0], "20 nm": [12.6, 119.0]}}, "by_top_face_in_r²SCAN_uohm_cm": {"(0001), with the current along [11-20]": {"film": {"5 nm": 12.2, "10 nm": 11.1, "20 nm": 10.6}, "line": {"5 nm": 24.7, "10 nm": 17.0, "20 nm": 13.2}}, "(0001), with the current at right angles to [11-20]": {"film": {"5 nm": 12.2, "10 nm": 11.1, "20 nm": 10.6}, "line": {"5 nm": 19.2, "10 nm": 15.0, "20 nm": 12.6}}, "(10-10), with the current along [-12-10]": {"film": {"5 nm": 21.0, "10 nm": 15.5, "20 nm": 12.6}, "line": {"5 nm": 24.7, "10 nm": 17.0, "20 nm": 13.2}}, "(10-10), with the current at right angles to [-12-10]": {"film": {"5 nm": 147.0, "10 nm": 118.0, "20 nm": 99.5}, "line": {"5 nm": 230.0, "10 nm": 159.0, "20 nm": 119.0}}, "(11-20), with the current along [1-10-1]": {"film": {"5 nm": 138.0, "10 nm": 104.0, "20 nm": 85.5}, "line": {"5 nm": 197.0, "10 nm": 133.0, "20 nm": 100.0}}, "(11-20), with the current at right angles to [1-10-1]": {"film": {"5 nm": 44.1, "10 nm": 33.6, "20 nm": 27.9}, "line": {"5 nm": 60.2, "10 nm": 40.4, "20 nm": 30.9}}, "(10-11), with the current along [-12-10]": {"film": {"5 nm": 20.6, "10 nm": 15.3, "20 nm": 12.5}, "line": {"5 nm": 25.1, "10 nm": 17.2, "20 nm": 13.4}}, "(10-11), with the current at right angles to [-12-10]": {"film": {"5 nm": 138.0, "10 nm": 111.0, "20 nm": 94.4}, "line": {"5 nm": 221.0, "10 nm": 151.0, "20 nm": 114.0}}}, "mean_resistivity_of_a_10_nm_line": {"range_across_methods_as_percent_of_their_mean": 32.0, "over_copper's_in_the_same_functional": {"r²SCAN": 7.65, "PBEsol": 5.55, "RPBE": 5.67, "r²SCAN with spin–orbit coupling": 7.64}}, "mean_resistivity_of_a_5_nm_line": {"range_across_methods_as_percent_of_their_mean": 33.0, "over_copper's_in_the_same_functional": {"r²SCAN": 6.25, "PBEsol": 4.52, "RPBE": 4.53, "r²SCAN with spin–orbit coupling": 6.24}}, "run_times": ["r²SCAN relaxation of the crystal, with a search for lower electronic states, in the DFT code (4 atoms): 70 s on 32 vCPUs (AMD EPYC).", "PBEsol relaxation of the crystal, with a search for lower electronic states, in the DFT code (4 atoms): 45 s on 32 vCPUs (AMD EPYC).", "RPBE relaxation of the crystal, with a search for lower electronic states, in the DFT code (4 atoms): 134 s on 32 vCPUs (AMD EPYC).", "r²SCAN phonons and phonon-limited resistivity, in the DFT code (4 atoms): 96 s on one H100.", "PBEsol phonons and phonon-limited resistivity, in the DFT code (4 atoms): 132 s on one H100.", "RPBE phonons and phonon-limited resistivity, in the DFT code (4 atoms): 86 s on one H100.", "r²SCAN with spin–orbit coupling phonons and phonon-limited resistivity, in the DFT code (4 atoms): 297 s on one H100."]}